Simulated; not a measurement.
{"material": "amorphous Ta₆₄Zr₂₀Ti₁₆ oxide", "nominal_atomic_percent": {"O": 69.88, "Ta": 19.28, "Ti": 4.82, "Zr": 6.02}, "how_its_cells_were_made": "The learned potential PET-MAD-S 1.6 cooled 6 melts of about 102 atoms (starting temperature 3900 to 4500 K) at 86 to 99 K/ps, with its pressure corrected to DFT's, to 45% of their starting temperature, and then to 300 K in a few ps. VASP, in r²SCAN+rVV10 without spin, then relaxed each glass's atoms and volume at 0 K. Springs kept the hot anions from pairing. So fast a quench leaves more disorder than a real glass has, and the composition may really crystallise or unmix.", "cell": "Number 3 of 6. One cell's values scatter about the glass's.", "atoms_in_the_cell": {"O": 72, "Ta": 20, "Ti": 5, "Zr": 6}, "structure": {"method": "A learned potential's quench, last relaxed in r²SCAN+rVV10 by our DFT code.", "cubic_cell_side_angstrom": 10.919, "positions_angstrom": {"O": [[6.01, 2.12, 1.82], [4.75, 4.42, 9.72], [4.96, 7.56, 8.24], [9.84, 5.97, 8.72], [5.03, 0.68, 10.61], [7.63, 10.38, 9.94], [2.52, 10.32, 10.54], [2.08, 9.32, 4.02], [4.0, 8.39, 10.69], [6.05, 8.87, 6.2], [0.41, 0.93, 9.48], [8.94, 7.6, 6.02], [1.61, 0.63, 7.24], [9.38, 4.79, 4.98], [0.45, 2.81, 0.49], [7.89, 0.1, 2.33], [1.71, 0.81, 4.16], [0.28, 3.74, 8.97], [1.72, 8.97, 8.34], [0.43, 2.57, 5.68], [6.08, 9.86, 1.23], [7.99, 9.73, 4.65], [6.71, 2.23, 9.71], [10.36, 9.42, 9.31], [0.46, 9.51, 6.04], [3.41, 0.7, 1.76], [8.55, 2.83, 3.13], [3.48, 6.77, 2.71], [9.14, 1.33, 0.51], [3.52, 2.72, 0.33], [1.43, 8.58, 1.14], [9.06, 7.12, 3.04], [9.98, 5.5, 1.03], [9.46, 10.48, 7.11], [5.51, 6.53, 0.93], [5.17, 2.06, 7.75], [10.57, 9.38, 3.06], [3.73, 10.63, 5.7], [8.62, 7.4, 0.09], [4.18, 10.33, 8.12], [3.04, 2.52, 6.07], [7.02, 6.17, 6.11], [9.56, 9.51, 0.83], [2.46, 3.56, 2.56], [7.98, 8.4, 8.25], [4.4, 4.79, 7.03], [2.75, 6.67, 9.55], [1.69, 5.62, 7.52], [7.02, 5.99, 9.5], [4.63, 5.77, 4.79], [3.79, 1.93, 3.82], [0.69, 0.5, 1.48], [3.06, 1.8, 9.03], [7.34, 4.64, 1.39], [6.92, 5.35, 3.82], [0.87, 6.58, 2.6], [8.83, 3.86, 10.17], [10.07, 0.82, 3.92], [5.43, 10.73, 3.78], [3.75, 9.32, 2.38], [7.02, 3.95, 7.29], [6.14, 3.13, 4.7], [6.25, 7.9, 3.29], [3.16, 7.66, 6.07], [6.99, 0.28, 7.02], [0.23, 3.37, 3.39], [0.44, 7.24, 10.31], [4.98, 4.33, 2.49], [1.61, 4.96, 10.9], [8.94, 1.79, 8.54], [8.48, 2.25, 6.02], [2.11, 4.77, 4.9]], "Ta": [[6.84, 3.46, 2.89], [5.28, 6.33, 2.78], [0.33, 10.29, 7.83], [9.88, 0.13, 1.98], [3.02, 5.77, 6.16], [10.16, 2.43, 9.9], [0.86, 5.55, 9.25], [5.89, 4.65, 5.81], [2.02, 8.37, 10.11], [7.33, 2.05, 7.65], [9.75, 2.7, 4.72], [7.9, 9.59, 6.51], [4.41, 8.85, 7.01], [4.78, 2.54, 9.67], [1.96, 2.85, 4.45], [4.27, 10.08, 0.67], [8.28, 5.42, 0.03], [8.5, 6.36, 4.61], [3.43, 1.07, 7.21], [3.48, 10.81, 3.74]], "Ti": [[8.76, 9.03, 9.98], [6.77, 9.74, 3.21], [0.44, 10.28, 4.45], [4.04, 2.71, 2.12], [2.15, 7.99, 2.7]], "Zr": [[4.85, 6.42, 9.93], [1.91, 1.32, 0.04], [7.07, 0.72, 0.43], [0.78, 4.55, 1.74], [8.17, 6.45, 7.84], [10.3, 7.64, 1.46]]}}, "density": {"method": "The volume that VASP's r²SCAN+rVV10 gave after the learned potential's quench.", "known_error": "It was 4% from the measured density (root mean square) in 45 oxide glasses and dense films.", "g_per_cm3": 7.09}, "thermal_conductivity": {"method": "Calculated by the harmonic theory of Allen and Feldman, in r²SCAN+rVV10 without spin, by our plane-wave PAW DFT code. That relaxed the cell's atoms again at its volume, to 0.003 eV/Å, and found its force constants by perturbation theory, at 500 eV and Γ. They were interpolated to 4×4×4 wavevectors, with the long-ranged forces of the Born charges. A mode's diffusivity sums its couplings to the others by the heat flux, and we gave that sum's delta function a Gaussian's standard deviation of 1.1 meV, which is four spacings of the lower half of the modes. The modes have Bose–Einstein statistics, and the structure is frozen at every temperature. Anharmonicity, the long free paths of sound waves, any electrons' heat and a film's interfaces are left out.", "known_error": "It usually reads low, and it failed its check on films. For about 55 bulk oxide glasses at room temperature, it gave a median 0.8 of the measured value, and 0.65 to 1.1 for eight in ten. About a quarter of those were measured as diffusivities, which we multiplied by our own heat capacities. For 19 oxide and nitride films the median was 0.8 too, but that range was 0.5 to 1.6, and it predicted the changes between one laboratory's films no better than assuming none. In–Zn and In–Ga–Zn oxides read 0.45 to 0.75, and no oxide of Hf or Zr could be checked. Other temperatures are nearly unchecked, and the cold values can be much lower still, as Si₃N₄'s was at 100 K.", "at_300_k_w_per_m_k": 0.826, "along_x_y_and_z_at_300_k_w_per_m_k": [0.828, 0.811, 0.839], "by_temperature_w_per_m_k": {"100 K": 0.396, "150 K": 0.555, "200 K": 0.674, "250 K": 0.761, "300 K": 0.826, "400 K": 0.91, "500 K": 0.959, "600 K": 0.99}}, "dielectric_response": {"method": "Perturbation theory in r²SCAN+rVV10 by our DFT code, on a shifted 2×2×2 mesh, with the ions' part from the harmonic modes at Γ. One soft mode can dominate that part in a cell.", "known_error": "These weren't themselves checked against measurements. In 356 oxide cells both constants were a median 2% above those of a method in VASP, whose static constant erred by about 25% against measured oxides. That one was 1.6 to 1.8 times too high for five of nine films with much La or Zr, and only 0.4 to 0.6 of the four highest measured constants, those of Nb₂O₅, SrTa₂O₆, LaLuO₃ and a bismuth borate.", "electronic_dielectric_constant": 4.79, "static_dielectric_constant": 23.4, "mean_born_charges_e": {"O": -2.6, "Ta": 6.41, "Ti": 5.13, "Zr": 5.59}}, "run_times": ["r²SCAN+rVV10 relaxation, perturbation theory with a field and Allen–Feldman sums in our DFT code (103 atoms): 635 s on 16 vCPUs (AMD EPYC)."]}